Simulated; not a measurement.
{"formula": "Cs2NaFeCl6", "space_group": "Fm-3m", "property": "each d shell's own U and V, and the gap and moments with them", "method": {"name": "linear response for U and V in r²SCAN, starting from the crystal as relaxed in r²SCAN+U+rVV10 (U = 2.5 eV on Fe)", "program": "dft", "settings": {"element": "Fe"}, "run_in": "r²SCAN+U+V", "as_run": ["The DFT code calculated U and V by linear response in r²SCAN, from small finite shifts of the levels, in the ground state's magnetic order and with no atom moved, and repeated that until they were self-consistent."], "by_quantity": ["band gap, spin moment of Fe: r²SCAN with its own U and V"], "in_general": "U, the repulsion within a d shell, and V, that with the ligands' p shells, come from their occupations' response to shifted levels, self-consistently in r²SCAN, on the ground state's structure and magnetic order. A U belongs to its functional and orbitals, here the 2+ ions'. Gaps missed measured ones by 0.4 eV on average in chlorides, bromides and chalcogenides, and 1 in oxides. MnF₂'s is over 3 eV too narrow. The DFT code calculates the states, their responses and each U and V. Our own scripts take means, gaps and orbitals' shares from its outputs, and the middle of any V that it gives only as a range.", "caveats": ["U and V are calculated, but the orbitals on which they act were chosen here partly for giving gaps nearer to some measured ones, perhaps including this crystal's."]}, "notes": ["The DFT code calculated U and V by linear response in r²SCAN, from small finite shifts of the levels, in the ground state's magnetic order and with no atom moved, and repeated that until they were self-consistent."], "structure": {"cell": {"a": 10.265}, "sites": [["Cs", "8c", 0.25, 0.25, 0.25], ["Na", "4a", 0, 0, 0], ["Fe", "4b", 0.5, 0.5, 0.5], ["Cl", "24e", 0.2664, 0, 0]], "relaxed_in": "r²SCAN+U+rVV10 (U = 2.5 eV on Fe)", "starting_structure": "a measured one from the Crystallography Open Database"}, "values": {"mean_U_by_linear_response_in_r²SCAN_in_eV": 3.38, "mean_V_to_the_ligands_by_linear_response_in_r²SCAN_in_eV": -0.13, "band_gap_by_r²SCAN+U+V_in_eV": 2.38, "band_gap_by_r²SCAN+U_with_its_own_U_and_no_V_in_eV": 2.45, "largest_moment_of_an_atom_by_r²SCAN+U+V_in_μB": 4.13}, "notes_on_the_results": {"notes": ["U: Fe 3.38 eV. V: Fe–Cl −0.13 eV at 2.40 Å. Where the d atoms and their ligands form no network in three dimensions, as here, the response fixes U − V much better than either, and V can come out near zero or under it.", "Raising the d levels of one Fe atom drives electrons out of its shell at 0.257 per eV with the potential held, and at 0.116 once the other electrons have responded. U is roughly the difference of those two rates' reciprocals.", "Occupations of the natural d orbitals, out of 1: Fe, 5.77 electrons, majority 1.00 × 5 and minority 0.29 × 2, 0.06 × 3.", "Band gap: U and V give 2.38 eV, the same U alone gives 2.45 eV, and plain r²SCAN gives 1.66 eV.", "Moments within atomic spheres, with U and V, with the same U alone and with neither, in turn: Fe 4.13, 4.13 and 4.00 μB.", "Within 0.3 eV of the k-mesh's band edges, the valence band is 98% Cl p, and the conduction band 83% Fe d and 14% Cl p. Here d is counted on the 2+ ions' orbitals."]}, "run_times": {"this_calculation": ["r²SCAN+U+V self-consistent Hubbard parameters by finite-difference linear response in the cell and a supercell, with ground states and bands (160 atoms, 1 k-point, spin-polarised): 26 min on 60 vCPUs (AMD EPYC)."]}}